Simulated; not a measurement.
{"step": "AlF2* → AlF* + F*", "face": "Rh(111)", "about": "Part of a network of reactions for the thermal atomic layer deposition of Rh on itself. The slab was cut from the crystal at rev-vdW-DF2's lattice (a = 3.811 Å), and is 6.6 Å thick, with its lowest 50% of atoms held. In rev-vdW-DF2's tests of this slab with Cl, CO and an adatom, a finer k-mesh than the energies' moved an energy of adsorption by up to 0.01 eV (0.6%), a wider cell (where the site was the same) by 0.04 eV (2.1%), and more held layers by 0.06 eV (3.0%), where the percentages are of those energies' mean size. The clean slab has no moment in rev-vdW-DF2, but r²SCAN+rVV10 has a magnetic state that is 3 meV an atom lower, which isn't used.", "method": "Plane-wave PAW DFT in our DFT code. rev-vdW-DF2 made the structures and vibrations, from starts that learned potentials proposed, and r²SCAN+rVV10, optB88-vdW and RPBE are single points on those structures. optB88-vdW is close kin to rev-vdW-DF2, so their agreement shows little, and RPBE has no dispersion, so it binds large fragments too weakly. A star marks what is adsorbed. Each fragment is alone in its cell on a clean face, where a film that grows is crowded and rough. Energies are electronic, with no zero-point energy unless they say so. The slab is Rh64, with its lowest 32 atoms held, in a cell of 1.01 nm² by 22.5 Å, with a dipole correction. Its k-mesh is 2×2 shifted for structures and 3×3 shifted for energies, which are extrapolated from a Gaussian smearing of 0.2 eV. Each energy had a search for lower electronic states. rev-vdW-DF2's also tested for a magnet, and the other methods have spin only where it found one. Wavenumbers are with the slab held still, so by the reduced mass the stretch of a bond to one of its atoms is too low, by up to about half where that atom is much the lighter. Reactants and products are each at their lowest found, and apart, from runs that aren't among those timed here. Atoms count as bonded within 1.22 times the sum of their covalent radii plus 0.1 Å, and hollows of different stacking aren't told apart.", "search": "The learned potential PET-MAD began 18 scans and 40 guesses with the bonds half made, and refined the lowest, which it also tried at 24 other places. Another learned potential climbed from 32 copies of the lowest tops. DFT tried 2 of the lowest paths, and a lower one may exist. Moves between sites and conformers are taken to be faster than the step. One calculator jumped between all these structures, which is the likely cause of any warning on its trajectory's energy.", "known_errors": ["Against 15 barriers of small molecules on Ru, Rh, Ir and NiAl, derived from measurements (three are those of functionals that match molecular beams, one of them RPBE), the mean absolute error was 0.41 eV (46% of the mean size) in rev-vdW-DF2, 0.50 (55%) in r²SCAN+rVV10, 0.35 (39%) in optB88-vdW and 0.16 (18%) in RPBE. On average rev-vdW-DF2 put the 7 from the gas 0.56 eV (77%) too low, the 5 splittings on the surface 0.29 eV (31%) too low and the 3 recombinations 0.28 eV (22%) too high. In rev-vdW-DF2, 29 differences between them of over 0.2 eV (0.87 on average) were 58% off, and 86% had the right sign. So rev-vdW-DF2 missed our pass mark (0.2 eV and 25%, with differences under 50% off and 85% right in sign). RPBE met it. Trends between faces are barely tested. No measured case had a halogen, a precursor or a large ligand, or was on Mo or a silicide.", "In all 26 whole reactions that were checked against tabulated enthalpies (of metal halides, carbonyls and RuO₄), all four methods put the way from the gaseous precursor to the film too far uphill, by a mean 1.6 to 1.9 eV a molecule (47% to 57% of the mean size). Their spread doesn't show this error, and how it's shared among the steps is unknown.", "A random 162 steps were searched again on PET-MAD alone, about three times as hard and from another seed. In rev-vdW-DF2 its top was over 0.1 eV lower (about 14% of a typical barrier) in 24, and that much higher in 11. Only 10 of the lower ones were converged saddles that lead to the products, and those were at most 0.5 eV lower.", "As a test of the program alone, VASP made r²SCAN+rVV10 single points on the same structures for 1099 steps of smaller fragments without spin. Its barriers differed from our DFT code's by a mean 0.004 eV (0.6% of their mean size), and by at most 0.03."], "outcome": "The top is a saddle that was converged on DFT's forces, with a negative curvature along its mode. DFT relaxations from its two sides gave the structures before and after it. Those could stop at 0.05 eV/Å, so either may be a shelf and no true minimum.", "top_above_the_reactants_eV": {"rev-vdW-DF2": 1.21, "r²SCAN+rVV10": 1.25, "optB88-vdW": 1.25, "RPBE": 1.26, "range": "0.05 eV, 4% of their mean size (0.04 eV without RPBE)"}, "reaction_energy_eV": {"rev-vdW-DF2": 1.05, "r²SCAN+rVV10": 1.01, "optB88-vdW": 1.1, "RPBE": 1.16, "range": "0.15 eV, 14% of their mean size (0.09 eV without RPBE)", "signs": "agree"}, "rates": {"about": "By transition-state theory, at kT/h over the highest in free energy of the top and the two sides, with no tunnelling, diffusion or count of equivalent paths. Where two fragments meet, a constant is per site, and is to be multiplied by both coverages. The adsorbate's atoms vibrate harmonically on a rigid slab, with imaginary modes and those under 50 cm⁻¹ raised to that, which understates the entropy of what is loosely bound.", "°C": [200, 300, 400], "forward": {"rev-vdW-DF2_zero_point_change_to_the_top_eV": -0.02, "rev-vdW-DF2_prefactor_over_the_top_at_300_°C_per_s": "4.0e+12", "log10_rate_constant_per_s": {"rev-vdW-DF2": [-0.1, 2.1, 3.7], "r²SCAN+rVV10": [-0.5, 1.8, 3.4], "optB88-vdW": [-0.5, 1.8, 3.4], "RPBE": [-0.6, 1.7, 3.4], "range": [0.5, 0.4, 0.3], "range_without_RPBE": [0.4, 0.3, 0.3]}}, "backward": {"rev-vdW-DF2_zero_point_change_to_the_top_eV": 0.0, "rev-vdW-DF2_prefactor_over_the_top_at_300_°C_per_s": "6.1e+12", "log10_rate_constant_per_s": {"rev-vdW-DF2": [11.1, 11.4, 11.6], "r²SCAN+rVV10": [10.3, 10.7, 11.0], "optB88-vdW": [11.2, 11.5, 11.7], "RPBE": [11.8, 12.0, 12.1], "range": [1.5, 1.3, 1.1], "range_without_RPBE": [0.9, 0.8, 0.7]}}}, "in_rev-vdW-DF2": {"apart": {"AlF2*": "Al to 3 Rh", "AlF*": "Al to 3 Rh", "F*": "F to 3 Rh"}, "along_the_path": {"before": {"eV_against_the_top_on_the_structures_mesh": -1.19, "parting_Al1–F2_Å": 1.71, "bonded": "Al to 3 Rh"}, "top": {"eV_against_the_top_on_the_structures_mesh": 0.0, "parting_Al1–F2_Å": 3.57, "bonded": "Al to 3 Rh; F to 1 Rh"}, "after": {"eV_against_the_top_on_the_structures_mesh": -0.16, "parting_Al1–F2_Å": 4.17, "bonded": "Al to 3 Rh; F to 3 Rh"}}, "at_the_top": {"bonds_to_the_slab_Å": {"Al1–Rh(s)": [2.47, 2.47, 2.48], "F2–Rh(s)": [1.98]}, "own_bonds_Å": {"Al1–F3": 1.65}, "bader_charge_e": 0.55, "bader_charges_e": {"Al1": 2.01, "F2": -0.6, "F3": -0.86}, "work_function_eV": {"clean": 5.43, "with_it": 6.17}, "d_band_centre_of_the_bonded_atoms_when_clean_eV": -1.77, "largest_move_of_a_slab_atom_Å": 0.06, "wavenumbers_cm-1": "70i 45 76 78 150 156 241 442 843", "structure_Å": "Al1 0.00 0.00 1.91; F2 -0.47 -3.54 1.92; F3 0.00 0.06 3.56; Rh(s) -1.40 -0.76 0.02; Rh(s) 1.40 -0.78 0.03; Rh(s) 0.00 1.62 0.03; Rh(s) 0.00 -3.11 0.05"}}, "run_times": ["a search for a fragment's poses with the learned potential PET-MAD (67 atoms): 434 s on 16 vCPUs (Intel Xeon).", "a search for a step's saddles with the learned potential PET-MAD (67 atoms): 1,197 s on 16 vCPUs (Intel Xeon).", "rev-vdW-DF2 search for a saddle and its ends in our DFT code, with the learned potential PET-MAD choosing the steps (67 atoms): 991 s on 16 vCPUs (AMD EPYC).", "rev-vdW-DF2 relaxation of a slab in our DFT code (64 atoms): 27 s on 16 vCPUs (AMD EPYC).", "rev-vdW-DF2 single point on a slab in our DFT code, with a search for lower electronic states, 3 runs (64 to 67 atoms): 21 to 513 s each on 16 vCPUs (AMD EPYC, Intel Xeon).", "r²SCAN+rVV10 single point on a slab in our DFT code, with a search for lower electronic states, 2 runs (64 to 67 atoms): 103 to 152 s each on 16 vCPUs (AMD EPYC).", "optB88-vdW single point on a slab in our DFT code, with a search for lower electronic states, 2 runs (64 to 67 atoms): 43 to 45 s each on 16 vCPUs (AMD EPYC).", "RPBE single point on a slab in our DFT code, with a search for lower electronic states, 2 runs (64 to 67 atoms): 26 to 48 s each on 16 vCPUs (AMD EPYC).", "searches for saddles and their ends with a learned potential, and not DFT (67 atoms): 13 s on one shared H100.", "rev-vdW-DF2 force constants of an adsorbate by finite differences in our DFT code (67 atoms): 506 s on 16 vCPUs (Intel Xeon)."]}